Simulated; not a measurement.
{"formula": "SrAu2Zn9", "space_group": "I4_1/amd", "property": "Bader charges", "method": {"name": "r²SCAN, with Bader's analysis of the density", "program": "our DFT code", "known_error": "In our tests on over 100 crystals, our DFT code's and VASP's mean charges of an element differed by 0.01 e in the median, and by about 0.3 e at most, in perchlorates, where our DFT code's match a calculation with all the electrons."}, "notes": ["Sites are numbered by element in the order of the structure's list, and are given only where an element's atoms differ by 0.05 e or more.", "A Bader charge is not an oxidation state: in a salt it's usually smaller, and in an alloy it also counts how the atoms share the space.", "Our own script averages the atoms' charges, and gives any maximum of the density on a bond between two like atoms of a non-metal or metalloid to those atoms.", "Electrons between the atoms, as in an electride, count as an atom's unless the density has a maximum there.", "The values leave out spin–orbit coupling."], "structure": {"origin_choice": 2, "cell": {"a": 10.757, "c": 6.929}, "sites": [["Sr", "4a", 0, 0.75, 0.125], ["Au", "8d", 0, 0, 0.5], ["Zn", "4b", 0, 0.25, 0.375], ["Zn", "32i", 0.123, 0.0404, 0.1781]], "relaxed_in": "r²SCAN", "starting_structure": "a calculated one from the Alexandria database"}, "values": {"mean_charges_e": {"Sr": 1.37, "Au": -1.07, "Zn": 0.09}, "charges_of_unlike_sites_e": {"Zn1": 0.29, "Zn2": 0.06}, "mean_basin_volumes_Å3": {"Sr": 18.8, "Au": 22.5, "Zn": 15.2}}, "ground_state": {"method": "r²SCAN", "program": "our DFT code", "energy_above_hull_meV_per_atom": 13, "magnetic_order": "none"}, "run_times": {"this_property": ["Our DFT code, r²SCAN single point with Bader charges (24 atoms, 256 k-points): 20 s on 16 vCPUs (AMD EPYC)."]}}